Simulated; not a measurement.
{"formula": "Ba2NdWO6", "space_group": "C2/m", "property": "effective masses", "method": {"name": "r²SCAN+U without spin–orbit coupling or phonons, as the bare bands' conductivity masses, averaged over each edge's carriers at 300 K", "program": "Our DFT code and BoltzTraP2 26.3.1"}, "notes": ["A carrier's mass is the harmonic mean over directions.", "The distance to the next band is the least at one k-point, among the states within 0.1 eV of the edge.", "The masses are averaged over magnetic domains.", "Spin–orbit coupling on its heavy atoms can change the masses markedly.", "Real 4f levels, which are left out, can lie within the gap, and then take the place of a band edge.", "The moments are held in their order, which a real crystal may have lost at 300 K. Another order, even of nearly the same energy, can halve or double a heavy mass.", "These masses can depend strongly on the U, and with the same U two codes differed by a quarter in one of our tests. Real carriers in such a crystal may hop as small polarons, which are left out.", "The remaining notes are on the crystal's structure and ground state.", "Nd is calculated as trivalent, with its 4f electrons held in the core, so their moment and levels are left out. Its PAW file is pslibrary's, regenerated with an added f projector that was set by agreement with VASP.", "VASP's runs for spin–orbit coupling didn't start from the ground state's filling of the orbitals, and with a U they may have ended in others.", "The gap in r²SCAN+U may be too narrow, but a U on Mo or W can also open a gap in a crystal that is really a metal.", "The ground state's values with spin–orbit coupling are our DFT code's without it, plus the changes that VASP finds in r²SCAN+U, since our DFT code can't add it with our PAW files that hold 4f electrons in the core.", "The magnetic orders were compared without spin–orbit coupling, which is strong on W, and can change which is lowest.", "r²SCAN+U can choose the wrong magnetic order, or give one to a crystal that really has none.", "A U can give moments to a compound with one d electron that really has none, as it does the metal SrVO₃, and VO₂, whose ions really pair."], "caution": "Some of these results are doubtful; see the notes after them.", "structure": {"cell": {"a": 10.381, "b": 6.091, "c": 6.127, "beta": 125.68}, "sites": [["Ba", "4i", 0.2481, 0, 0.7408], ["Nd", "2a", 0, 0, 0], ["W", "2d", 0, 0.5, 0.5], ["O", "4i", 0.2766, 0, 0.2173], ["O", "8j", 0.0327, 0.2661, 0.3023]], "relaxed_in": "r²SCAN+U (U = 3 eV on W)", "starting_structure": "a calculated one from the Alexandria database"}, "values": {"electron_mass_mₑ": 0.82, "electron_masses_by_direction_mₑ": {"at 2° from the normal to the bc plane": 0.54, "at 2° from c": 1.1, "along b": 1.1}, "electron_density_of_states_mass_mₑ": 1.7, "effective_density_of_conduction_states_at_300_K_per_cm3": 5.6e+19, "distance_to_the_next_conduction_band_of_its_spin_eV": 0.15, "hole_mass_mₑ": 3.2, "hole_masses_by_direction_mₑ": {"at 7° from c": 2.2, "along b": 2.4, "at 7° from the normal to the bc plane": 17}, "hole_density_of_states_mass_mₑ": 4.2, "effective_density_of_valence_states_at_300_K_per_cm3": 2.1e+20, "distance_to_the_next_valence_band_of_its_spin_eV": 2.42}, "ground_state": {"method": "r²SCAN+U", "program": "our DFT code", "energy_above_hull_meV_per_atom": 17, "magnetic_order_without_4f_moments": "antiferromagnetic"}, "notes_on_the_results": {"notes": ["The magnetic cell is twice as large as the crystal's primitive cell. That folds the bands, so the next band can be the same one, brought from another wavevector.", "The remaining notes are on the crystal's structure and ground state.", "The lowest calculated mixture of competing phases rests on the fitted energy of W, with which that metal's compounds are usually off by 0.1 eV for each of its atoms, and seldom by over 0.3. Alloys and other metal-rich compounds of W are left out in r²SCAN+U, and one of them might lower the mixture."], "on_the_method": {"known_error": "We have no test on magnets or on bands as narrow as its holes', whose masses depend strongly on the functional and the U, and whose real carriers often hop as small polarons."}}, "run_times": {"this_property": ["Our DFT code, r²SCAN+U single point with band energies, 5 runs (20 atoms, 108 k-points, spin-polarised): from 47 s (bands at 91 k-points) to 1.9 min (bands at 320 k-points) on 16 vCPUs (Intel Xeon), summing to 7.1 min.", "BoltzTraP2, band interpolation and Boltzmann transport (20 atoms, 8 bands, 618 irreducible k-points): 9 s on 4 vCPUs (AMD EPYC).", "Together these used 1.9 vCPU-hours."]}}